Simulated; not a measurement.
{"formula": "CuBr", "space_group": "F-43m", "property": "relaxed structure and ground state", "method": {"name": "r²SCAN+rVV10", "program": "dft", "in_general": "The crystal is relaxed with density functional theory in a plane-wave PAW code, using r²SCAN+rVV10, with spin. That is r²SCAN, a meta-GGA functional, with the nonlocal rVV10 term for dispersion forces. DFT starts from a learned potential's guess (PET-MAD or PET-OMat) where that lies near the starting structure, and from the starting structure too where the guess goes far. A few collinear magnetic orders are tried wherever a moment survives, and the relaxation keeps the starting symmetry unless such an order lowers it. All this is at 0 K, for perfectly ordered crystals, without zero-point energy, spin–orbit coupling or a Hubbard U.", "caveats": ["r²SCAN binds monovalent Cu in halides too weakly against divalent Cu and the metal, by 0.3 to 0.5 eV for each Cu atom in our tests against measurement. So it makes the real CuCl, CuBr and CuI unstable, and halides with less Cu too stable."]}, "notes": ["r²SCAN binds monovalent Cu in halides too weakly against divalent Cu and the metal, by 0.3 to 0.5 eV for each Cu atom in our tests against measurement. So it makes the real CuCl, CuBr and CuI unstable, and halides with less Cu too stable."], "values": {"volume_Å3_per_atom": 22.16, "density_g_per_cm3": 5.38, "formation_energy_eV_per_atom": -0.302, "cohesive_energy_eV_per_atom": 3.11, "band_gap_eV": 0.88, "least_direct_gap_eV": 0.88, "magnetic_order": "none"}, "structure": {"cell": {"a": 5.617}, "sites": [["Cu", "4a", 0, 0, 0], ["Br", "4c", 0.25, 0.25, 0.25]], "relaxed_in": "r²SCAN+rVV10", "starting_structure": "a measured one from the Crystallography Open Database", "before_relaxation": {"space_group": "F-43m", "cell": {"a": 5.695}, "sites": [["Cu", "4a", 0, 0, 0], ["Br", "4c", 0.25, 0.25, 0.25]]}}, "measured": ["Measured at an unlisted temperature: a = 5.695 Å (Hull and Keen, Physical Review B, 1994; COD 9013929). The relaxed volume is 4.0% smaller."], "notes_on_the_results": {"notes": ["Relaxed CuBr: space group F-43m, 2 atoms in the primitive cell, 22.16 Å³ per atom, 5.38 g/cm³", "Neighbours: Cu has 4 Br at 2.43 Å [CuBr₄ tetrahedron]. Br has 4 Cu at 2.43 Å. The shortest Cu–Cu distance is 3.97 Å.", "Formation energy: −0.302 eV per atom, from fcc Cu (space group Fm-3m) and solid Br₂ (space group Cmce).", "Magnetism: no moments. No lower state came from starting with parallel or opposed spins.", "Band gap (r²SCAN+rVV10): 0.88 eV, direct, at Γ."]}, "run_times": {"this_calculation": ["r²SCAN+rVV10 single point, 6 runs: from 1 s (2 atoms, 8×8×8 k-mesh, light settings) to 11 s (4 atoms, 256 k-points, spin-polarised, light settings) on 4 vCPUs, summing to 28 s.", "r²SCAN+rVV10 relaxation (2 atoms, 432 k-points, 4 steps): 8 s on 4 vCPUs (Intel Xeon).", "r²SCAN+rVV10 single point with band energies, 2 runs (2 atoms, 8×8×8 k-mesh): 3 s (bands at 108 k-points) and 13 s (bands at 2 k-points) on 4 vCPUs (Intel Xeon).", "Together these used 3.5 vCPU-minutes."]}}